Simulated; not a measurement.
{"step": "WOCl4* + SiCl3* → WOCl3* + SiCl4*", "face": "tetragonal WSi₂(112)", "about": "Part of a network of reactions for the thermal atomic layer deposition of WSi2 on itself. The slab was cut from the crystal at rev-vdW-DF2's lattice (a = 3.226, c = 7.858 Å), and is 8.4 Å thick, with its lowest 57% of atoms held and Si outermost. In rev-vdW-DF2 it had the lowest surface energy of 19 endings of 9 low-index faces that aren't polar, each in its smallest cell, at chemical potentials midway between those of the film's equilibria with its two neighbouring solids. In rev-vdW-DF2's tests of this slab with Cl, CO and an adatom, a finer k-mesh than the energies' moved an energy of adsorption by up to 0.005 eV (0.3%), a wider cell (where the site was the same) by 0.04 eV (2.4%), and more held layers by 0.09 eV (5.5%), where the percentages are of those energies' mean size. Its outer atoms shift off their symmetric places, in patterns that lie within 0.02 eV a cell of one another. The film is taken to be this form of the crystal, though it may grow in another, or be amorphous.", "method": "Plane-wave PAW DFT in our DFT code. rev-vdW-DF2 made the structures and vibrations, from starts that learned potentials proposed, and r²SCAN+rVV10, optB88-vdW and RPBE are single points on those structures. optB88-vdW is close kin to rev-vdW-DF2, so their agreement shows little, and RPBE has no dispersion, so it binds large fragments too weakly. A star marks what is adsorbed. Each fragment is alone in its cell on a clean face, where a film that grows is crowded and rough. Energies are electronic, with no zero-point energy unless they say so. The slab is W32Si80, with its lowest 64 atoms held, in a cell of 1.66 nm² by 27.5 Å, with a dipole correction. Its k-mesh is 2×2 shifted for structures and 3×3 shifted for energies, which are extrapolated from a Gaussian smearing of 0.2 eV. Each energy had a search for lower electronic states. rev-vdW-DF2's also tested for a magnet, and the other methods have spin only where it found one. Wavenumbers are with the slab held still, so by the reduced mass the stretch of a bond to one of its atoms is too low, by up to about half where that atom is much the lighter. Reactants and products are each at their lowest found, and apart, from runs that aren't among those timed here. For a metal complex that any cycle doses, a whole silane, H2, O2, O3 and N2O, that is only among the forms in which it lands from the gas. Atoms count as bonded within 1.22 times the sum of their covalent radii plus 0.1 Å, and hollows of different stacking aren't told apart.", "search": "The learned potential PET-MAD began 36 scans and 80 guesses with the bonds half made, and refined the lowest, which it also tried at 24 other places. Another learned potential climbed from 32 copies of the lowest tops. DFT tried 2 of the lowest paths, and a lower one may exist. Moves between sites and conformers are taken to be faster than the step. One calculator jumped between all these structures, which is the likely cause of any warning on its trajectory's energy.", "known_errors": ["Against 15 barriers of small molecules on Ru, Rh, Ir and NiAl, derived from measurements (three are those of functionals that match molecular beams, one of them RPBE), the mean absolute error was 0.41 eV (46% of the mean size) in rev-vdW-DF2, 0.50 (55%) in r²SCAN+rVV10, 0.35 (39%) in optB88-vdW and 0.16 (18%) in RPBE. On average rev-vdW-DF2 put the 7 from the gas 0.56 eV (77%) too low, the 5 splittings on the surface 0.29 eV (31%) too low and the 3 recombinations 0.28 eV (22%) too high. In rev-vdW-DF2, 29 differences between them of over 0.2 eV (0.87 on average) were 58% off, and 86% had the right sign. So rev-vdW-DF2 missed our pass mark (0.2 eV and 25%, with differences under 50% off and 85% right in sign). RPBE met it. Trends between faces are barely tested. No measured case had a halogen, a precursor or a large ligand, or was on Mo or a silicide.", "In all 26 whole reactions that were checked against tabulated enthalpies (of metal halides, carbonyls and RuO₄), all four methods put the way from the gaseous precursor to the film too far uphill, by a mean 1.6 to 1.9 eV a molecule (47% to 57% of the mean size). Their spread doesn't show this error, and how it's shared among the steps is unknown.", "A random 162 steps were searched again on PET-MAD alone, about three times as hard and from another seed. In rev-vdW-DF2 its top was over 0.1 eV lower (about 14% of a typical barrier) in 24, and that much higher in 11. Only 10 of the lower ones were converged saddles that lead to the products, and those were at most 0.5 eV lower.", "As a test of the program alone, VASP made r²SCAN+rVV10 single points on the same structures for 1099 steps of smaller fragments without spin. Its barriers differed from our DFT code's by a mean 0.004 eV (0.6% of their mean size), and by at most 0.03."], "outcome": "The top is a saddle that was converged on DFT's forces, with a negative curvature along its mode. DFT relaxations from its two sides gave the structures before and after it. Those could stop at 0.05 eV/Å, so either may be a shelf and no true minimum.", "reaction_energy_eV": {"rev-vdW-DF2": 0.33, "r²SCAN+rVV10": 0.25, "optB88-vdW": 0.43, "RPBE": 0.38, "range": "0.18 eV, 52% of their mean size (0.18 eV without RPBE)", "signs": "agree"}, "in_rev-vdW-DF2": {"apart": {"WOCl4*": "W to 1 Si and 1 W; Cl to 1 Si; O to 1 Si", "SiCl3*": "Si to 1 Si", "WOCl3*": "W to 5 Si and 2 W; Cl to 1 Si (×2); O to 1 Si and 1 W", "SiCl4*": "no bond to the slab"}, "along_the_path": {"before": {"eV_against_the_top_on_the_structures_mesh": -1.38, "parting_W1–Cl5_Å": 2.41, "forming_Cl5–Si8_Å": 4.32, "bonded": "W to 1 Si and 1 W; Cl to 1 Si (×2); Si to 1 Si"}, "top": {"eV_against_the_top_on_the_structures_mesh": 0.0, "parting_W1–Cl5_Å": 2.65, "forming_Cl5–Si8_Å": 2.45, "bonded": "W to 1 Si; Cl to 1 Si (×2); Si to 1 Si"}, "after": {"eV_against_the_top_on_the_structures_mesh": -2.06, "parting_W1–Cl5_Å": 4.68, "forming_Cl5–Si8_Å": 2.05, "bonded": "W to 1 Si; Cl to 1 Si (×2); Si to 1 Si"}}, "at_the_top": {"bonds_to_the_slab_Å": {"W1–Si(s)": [2.58], "Cl3–Si(s)": [2.35], "Cl4–Si(s)": [2.35], "Si8–Si(s)": [2.41]}, "own_bonds_Å": {"W1–Cl2": 2.3, "W1–Cl3": 2.64, "W1–Cl4": 2.52, "W1–Cl5": 2.65, "W1–O6": 1.7, "Cl5–Si8": 2.45, "Cl7–Si8": 2.07, "Si8–Cl9": 2.2, "Si8–Cl10": 2.27}, "bader_charge_e": -1.31, "bader_charges_e": {"W1": 1.87, "Cl2": -0.5, "Cl3": -0.61, "Cl4": -0.59, "Cl5": -0.56, "O6": -0.73, "Cl7": -0.7, "Si8": 1.9, "Cl9": -0.69, "Cl10": -0.67}, "work_function_eV": {"clean": 4.64, "with_it": 5.49}, "largest_move_of_a_slab_atom_Å": 0.42, "wavenumbers_cm-1": "74i 37 41 44 58 71 78 84 95 97 103 114 128 152 159 179 183 191 201 208 217 228 235 251 287 298 354 365 518 959", "structure_Å": "W1 0.00 0.00 2.19; Cl2 1.75 -1.48 2.36; Cl3 -1.30 2.26 1.76; Cl4 1.81 1.76 2.24; Cl5 -1.25 -2.29 2.61; O6 -0.68 0.40 3.69; Cl7 -4.41 -3.44 4.13; Si8 -3.51 -3.20 2.28; Cl9 -2.38 -5.09 2.35; Cl10 -4.21 -1.05 2.12; Si(s) -1.33 -0.51 0.03; Si(s) -0.45 3.00 -0.30; Si(s) 1.93 2.55 0.03; Si(s) -4.42 -3.76 0.11"}}, "notes": ["SiCl4* is taken as it lands from the gas, with no full bond from its Si to the slab. A form with one may be much lower, and may be the one in which it lands on another face.", "Whatever has over nine atoms other than H is in a wider cell than the rest. Each energy is taken against its own cell's clean slab.", "Past the top further bonds part, to give WOCl2* + SiCl3* + 2 Cl*, so the path doesn't end at the equation's products, and any backward rate follows only from detailed balance."], "doubts": ["Some of these results are doubtful; see the notes after them."], "notes_on_the_results": {"doubts": ["WOCl3* moves an atom of the slab by 1.48 Å, so it doesn't simply lie on the face as that was cut."]}, "run_times": ["a search for a fragment's poses with the learned potential PET-MAD (118 atoms): 1,365 s on 16 vCPUs (AMD EPYC).", "a search for a step's saddles with the learned potential PET-MAD (122 atoms): 6,724 s on 16 vCPUs (AMD EPYC).", "rev-vdW-DF2 search for a saddle and its ends in our DFT code, with the learned potential PET-MAD choosing the steps, 2 runs (122 atoms): 1,497 to 7,090 s each on 16 vCPUs (AMD EPYC).", "rev-vdW-DF2 relaxation of a slab in our DFT code (112 atoms): 51 s on 16 vCPUs (AMD EPYC).", "rev-vdW-DF2 single point on a slab in our DFT code, with a search for lower electronic states, 2 runs (112 atoms): 35 to 368 s each on 16 vCPUs (AMD EPYC).", "r²SCAN+rVV10 single point on a slab in our DFT code, with a search for lower electronic states, 2 runs (112 to 122 atoms): 165 to 248 s each on 16 vCPUs (AMD EPYC).", "optB88-vdW single point on a slab in our DFT code, with a search for lower electronic states, 2 runs (112 to 122 atoms): 110 to 115 s each on 16 vCPUs (AMD EPYC).", "RPBE single point on a slab in our DFT code, with a search for lower electronic states, 2 runs (112 to 122 atoms): 62 to 87 s each on 16 vCPUs (AMD EPYC).", "searches for saddles and their ends with a learned potential, and not DFT (122 atoms): 24 s on one shared H100.", "rev-vdW-DF2 single point on a slab in our DFT code, with a search for lower electronic states (122 atoms): 302 s on 32 vCPUs (Intel Xeon).", "rev-vdW-DF2 force constants of an adsorbate by finite differences in our DFT code, 2 runs (122 atoms): 1,314 to 1,549 s each on 16 vCPUs (AMD EPYC)."]}